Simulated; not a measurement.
{"formula": "Sn2O(C4O4)·H2O", "space_group": "C2/m", "property": "phonon spectrum", "method": {"name": "harmonic phonons by finite displacements in r²SCAN+rVV10", "program": "The DFT code for the forces and phonopy 4.13 for the interpolation, with our own scripts for the force constants and sums", "known_error": "In our tests of r²SCAN on insulators without moments, the highest optical frequency at Γ, without any longitudinal shift, was typically 1.3% from the measured one (91 crystals) and the entropy at 298 K 1.2% (62), with nine in ten within about 6 and 4%, but one soft polar mode was 30% too low."}, "notes": ["The force constants are from frozen waves at 6 distinct wavevectors, on a superlattice that is at least 14 Å across.", "The LO–TO splitting is from Born charges and ε∞ found by perturbation theory with r²SCAN.", "The optical frequencies at Γ are without the shift of the longitudinal modes.", "The sums over the modes are given whether or not the crystal survives to each temperature, and leave out anharmonicity and thermal expansion.", "An instability between the calculated wavevectors could be missed, as could a weak one to a uniform strain.", "The Debye temperature is that of a Debye spectrum with the same mean frequency, and can lie far from the usual one, which rests on the sound waves.", "Wavevectors q are in the reciprocal axes of the conventional cell.", "The values leave out spin–orbit coupling.", "The remaining notes are on the crystal's structure and ground state.", "The gap in r²SCAN+rVV10 is typically 20 to 30% too narrow, by our tests."], "caution": "Some of these results are doubtful; see the notes after them.", "values": {"has_imaginary_modes": false, "highest_frequency_cm-1": 3189, "optical_frequencies_at_gamma_cm-1": [45, 62, 70, 71, 83, 89, 94, 102, 103, 104, 109, 118, 121, 124, 126, 131, 145, 147, 155, 157, 163, 169, 180, 199, 218, 224, 232, 239, 256, 257, 270, 291, 302, 351, 354, 359, 365, 429, 431, 434, 492, 524, 623, 630, 638, 639, 642, 649, 650, 740, 747, 752, 754, 756, 789, 796, 803, 851, 852, 917, 925, 1103, 1104, 1109, 1110, 1125, 1127, 1494, 1501, 1515, 1518, 1593, 1601, 1666, 1671, 1806, 1821, 3141, 3143, 3146, 3148], "highest_longitudinal_frequency_at_gamma_cm-1": 3189, "frequencies_at_zone_boundary_cm-1": {"q = (0, 0, 1/2)": [21, 49, 50, 54, 54, 68, 76, 81, 81, 93, 100, 101, 108, 109, 111, 116, 126, 142, 142, 147, 151, 153, 157, 164, 169, 173, 200, 222, 226, 237, 243, 257, 258, 281, 288, 309, 352, 361, 363, 364, 425, 434, 434, 492, 534, 625, 630, 638, 639, 642, 647, 650, 743, 745, 752, 754, 756, 789, 796, 802, 851, 852, 917, 925, 1103, 1104, 1108, 1113, 1126, 1127, 1498, 1501, 1506, 1591, 1596, 1616, 1668, 1672, 1808, 1820, 3141, 3143, 3146, 3157], "q = (1, 0, 0)": [37, 56, 61, 63, 68, 69, 74, 81, 83, 91, 95, 96, 99, 103, 111, 117, 123, 133, 137, 144, 150, 153, 157, 173, 184, 188, 198, 217, 225, 225, 257, 258, 258, 274, 275, 304, 353, 358, 360, 365, 425, 432, 433, 489, 536, 632, 636, 638, 641, 648, 649, 650, 742, 742, 746, 766, 767, 793, 794, 803, 851, 853, 917, 925, 1101, 1106, 1109, 1110, 1126, 1127, 1479, 1524, 1532, 1533, 1592, 1597, 1668, 1670, 1805, 1822, 3138, 3140, 3144, 3163], "q = (1/2, 1/2, 1/2)": [39, 44, 52, 64, 69, 69, 76, 83, 87, 94, 98, 108, 108, 118, 124, 127, 128, 133, 138, 141, 151, 156, 166, 178, 194, 202, 210, 211, 216, 223, 231, 241, 249, 276, 309, 311, 337, 339, 392, 393, 414, 414, 434, 503, 538, 627, 631, 638, 638, 642, 652, 659, 729, 730, 754, 760, 772, 788, 795, 803, 856, 856, 908, 920, 1101, 1103, 1111, 1113, 1128, 1129, 1501, 1513, 1517, 1558, 1599, 1616, 1667, 1669, 1805, 1820, 3142, 3145, 3161, 3163], "q = (1, 0, 1/2)": [39, 41, 46, 49, 57, 65, 74, 90, 91, 94, 94, 100, 101, 107, 114, 116, 119, 123, 138, 142, 151, 159, 166, 167, 176, 191, 196, 214, 226, 229, 255, 259, 265, 271, 295, 302, 350, 357, 358, 366, 429, 433, 433, 490, 542, 632, 636, 638, 641, 644, 647, 653, 742, 742, 743, 766, 767, 793, 794, 808, 851, 852, 917, 925, 1103, 1104, 1109, 1110, 1126, 1126, 1484, 1511, 1519, 1523, 1586, 1608, 1668, 1669, 1805, 1823, 3141, 3142, 3142, 3156], "q = (1/2, 1/2, 0)": [41, 48, 60, 67, 68, 71, 72, 80, 91, 94, 96, 103, 108, 118, 120, 124, 129, 137, 139, 143, 150, 157, 172, 174, 193, 206, 207, 214, 218, 224, 228, 233, 252, 280, 308, 309, 335, 342, 390, 392, 410, 418, 434, 501, 541, 626, 632, 638, 638, 642, 654, 654, 726, 732, 754, 761, 773, 788, 796, 802, 856, 857, 908, 920, 1101, 1104, 1111, 1112, 1128, 1130, 1509, 1514, 1519, 1561, 1600, 1609, 1667, 1669, 1804, 1820, 3139, 3144, 3156, 3176]}, "dispersion_cm-1": {"(ζ, 0, 0)": {"ζ = 0": [0, 0, 0, 45, 62, 70, 72, 83, 89, 98, 102, 103, 104, 117, 118, 121, 124, 131, 137, 147, 147, 155, 157, 163, 169, 180, 199, 218, 224, 233, 250, 256, 257, 270, 291, 302, 351, 354, 359, 365, 429, 431, 434, 492, 584, 623, 630, 639, 639, 642, 649, 650, 740, 747, 754, 756, 767, 789, 796, 803, 851, 852, 917, 925, 1103, 1104, 1109, 1111, 1125, 1127, 1494, 1501, 1515, 1552, 1593, 1601, 1668, 1671, 1807, 1821, 3141, 3143, 3146, 3151], "ζ = 1/2*": [22, 35, 46, 50, 64, 70, 76, 85, 86, 94, 97, 100, 102, 105, 113, 119, 126, 128, 140, 147, 151, 152, 155, 168, 180, 182, 199, 216, 222, 231, 255, 255, 259, 272, 284, 304, 351, 359, 359, 365, 428, 431, 433, 489, 554, 631, 638, 638, 640, 642, 649, 652, 742, 744, 745, 764, 766, 790, 795, 804, 851, 853, 917, 925, 1101, 1106, 1109, 1110, 1126, 1127, 1486, 1512, 1516, 1550, 1592, 1600, 1668, 1671, 1806, 1821, 3140, 3141, 3143, 3158], "ζ = 1": [37, 56, 61, 63, 68, 69, 74, 81, 83, 91, 95, 96, 99, 103, 111, 117, 123, 133, 137, 144, 150, 153, 157, 173, 184, 188, 198, 217, 225, 225, 257, 258, 258, 274, 275, 304, 353, 358, 360, 365, 425, 432, 433, 489, 536, 632, 636, 638, 641, 648, 649, 650, 742, 742, 746, 766, 767, 793, 794, 803, 851, 853, 917, 925, 1101, 1106, 1109, 1110, 1126, 1127, 1479, 1524, 1532, 1533, 1592, 1597, 1668, 1670, 1805, 1822, 3138, 3140, 3144, 3163]}, "(0, ζ, 0)": {"ζ = 0": [0, 0, 0, 45, 62, 70, 71, 87, 89, 94, 102, 104, 109, 118, 119, 124, 126, 131, 141, 145, 147, 155, 157, 169, 174, 180, 199, 218, 224, 232, 239, 256, 269, 270, 291, 302, 351, 354, 359, 381, 429, 431, 434, 519, 524, 623, 630, 639, 639, 642, 649, 650, 740, 747, 752, 756, 759, 789, 796, 803, 851, 853, 917, 929, 1103, 1106, 1109, 1110, 1125, 1127, 1494, 1515, 1518, 1593, 1599, 1601, 1667, 1671, 1806, 1821, 3141, 3146, 3148, 3189], "ζ = 1/2*": [33, 46, 63, 64, 69, 71, 71, 79, 87, 92, 107, 107, 112, 114, 118, 121, 132, 134, 138, 140, 152, 163, 167, 178, 189, 206, 210, 215, 217, 224, 228, 233, 251, 280, 307, 310, 332, 345, 390, 390, 409, 418, 434, 514, 529, 628, 631, 637, 639, 641, 652, 653, 726, 733, 752, 765, 771, 788, 795, 803, 856, 857, 908, 920, 1100, 1105, 1111, 1112, 1128, 1130, 1506, 1515, 1515, 1574, 1602, 1602, 1667, 1669, 1804, 1822, 3140, 3145, 3154, 3182], "ζ = 1": [37, 56, 61, 63, 68, 69, 74, 81, 83, 91, 95, 96, 99, 103, 111, 117, 123, 133, 137, 144, 150, 153, 157, 173, 184, 188, 198, 217, 225, 225, 257, 258, 258, 274, 275, 304, 353, 358, 360, 365, 425, 432, 433, 489, 536, 632, 636, 638, 641, 648, 649, 650, 742, 742, 746, 766, 767, 793, 794, 803, 851, 853, 917, 925, 1101, 1106, 1109, 1110, 1126, 1127, 1479, 1524, 1532, 1533, 1592, 1597, 1668, 1670, 1805, 1822, 3138, 3140, 3144, 3163]}, "(0, 0, ζ)": {"ζ = 0": [0, 0, 0, 45, 62, 70, 79, 83, 89, 98, 102, 103, 104, 118, 121, 124, 126, 131, 145, 147, 155, 157, 157, 163, 169, 180, 199, 218, 224, 239, 256, 257, 262, 270, 291, 316, 352, 354, 359, 365, 429, 431, 434, 492, 532, 623, 630, 639, 639, 642, 649, 650, 741, 747, 752, 754, 756, 789, 796, 803, 851, 852, 917, 925, 1103, 1104, 1109, 1113, 1126, 1127, 1494, 1501, 1515, 1593, 1601, 1617, 1667, 1671, 1806, 1821, 3141, 3143, 3146, 3158], "ζ = 1/4*": [15, 20, 51, 56, 58, 69, 74, 79, 89, 91, 103, 104, 106, 108, 113, 117, 131, 134, 145, 148, 153, 153, 159, 163, 164, 184, 200, 220, 224, 241, 251, 255, 260, 279, 286, 312, 351, 358, 362, 366, 427, 432, 434, 492, 533, 624, 630, 639, 639, 642, 647, 652, 741, 746, 752, 754, 756, 789, 796, 802, 851, 852, 917, 925, 1102, 1105, 1108, 1113, 1126, 1127, 1499, 1500, 1508, 1592, 1598, 1616, 1668, 1672, 1807, 1821, 3141, 3143, 3145, 3157], "ζ = 1/2": [21, 49, 50, 54, 54, 68, 76, 81, 81, 93, 100, 101, 108, 109, 111, 116, 126, 142, 142, 147, 151, 153, 157, 164, 169, 173, 200, 222, 226, 237, 243, 257, 258, 281, 288, 309, 352, 361, 363, 364, 425, 434, 434, 492, 534, 625, 630, 638, 639, 642, 647, 650, 743, 745, 752, 754, 756, 789, 796, 802, 851, 852, 917, 925, 1103, 1104, 1108, 1113, 1126, 1127, 1498, 1501, 1506, 1591, 1596, 1616, 1668, 1672, 1808, 1820, 3141, 3143, 3146, 3157]}}, "density_of_states": {"bin_width_cm-1": 200, "percent_of_modes": [31, 17, 6, 17, 6, 7, 0, 6, 4, 2, 0, 0, 0, 0, 0, 5]}, "mean_frequency_cm-1": 700, "mean_frequency_by_element_cm-1": {"Sn": 117, "H": 1651, "C": 909, "O": 439}, "debye_temperature_of_the_mean_frequency_K": 1344, "widest_gap_cm-1": 1315, "branch_groups": [{"branches": 36, "range_cm-1": [0, 322], "kinetic_energy_percent": {"O": 53, "Sn": 32, "C": 13}}, {"branches": 4, "range_cm-1": [332, 395], "kinetic_energy_percent": {"O": 90}}, {"branches": 3, "range_cm-1": [409, 435], "kinetic_energy_percent": {"O": 93}}, {"branches": 2, "range_cm-1": [489, 587], "kinetic_energy_percent": {"O": 92}}, {"branches": 7, "range_cm-1": [623, 660], "kinetic_energy_percent": {"C": 56, "O": 42}}, {"branches": 5, "range_cm-1": [726, 774], "kinetic_energy_percent": {"H": 56, "O": 33, "C": 11}}, {"branches": 2, "range_cm-1": [788, 796], "kinetic_energy_percent": {"C": 89}}, {"branches": 1, "range_cm-1": [802, 808], "kinetic_energy_percent": {"H": 87}}, {"branches": 2, "range_cm-1": [851, 857], "kinetic_energy_percent": {"C": 80, "O": 15}}, {"branches": 2, "range_cm-1": [908, 929], "kinetic_energy_percent": {"H": 90}}, {"branches": 4, "range_cm-1": [1100, 1114], "kinetic_energy_percent": {"C": 69, "O": 31}}, {"branches": 2, "range_cm-1": [1125, 1130], "kinetic_energy_percent": {"C": 98}}, {"branches": 6, "range_cm-1": [1479, 1627], "kinetic_energy_percent": {"C": 74, "O": 25}}, {"branches": 2, "range_cm-1": [1666, 1672], "kinetic_energy_percent": {"H": 93}}, {"branches": 1, "range_cm-1": [1803, 1808], "kinetic_energy_percent": {"C": 78, "O": 22}}, {"branches": 1, "range_cm-1": [1820, 1823], "kinetic_energy_percent": {"C": 78, "O": 22}}, {"branches": 4, "range_cm-1": [3138, 3189], "kinetic_energy_percent": {"H": 93}}], "zero_point_energy_meV_per_atom": 130.3, "vibrational_free_energy_meV_per_atom": {"50 K": 130, "100 K": 128, "200 K": 118, "298 K": 102, "600 K": 25, "1000 K": -123}, "vibrational_entropy_J_per_K_mol_atoms": {"50 K": 2.3, "100 K": 6.2, "200 K": 12.9, "298 K": 18.1, "600 K": 30.0, "1000 K": 40.6}, "isochoric_heat_capacity_J_per_K_mol_atoms": {"50 K": 3.9, "100 K": 7.6, "200 K": 11.8, "298 K": 14.5, "600 K": 19.4, "1000 K": 22.0}, "isochoric_specific_heat_at_298_K_J_per_g_K": 0.531, "mean_on_site_force_constant_N_per_m": {"Sn": 151, "H": 229, "C": 776, "O": 370}, "rms_displacement_along_one_axis_at_298_K_Å": null, "rms_displacement_along_one_axis_at_0_K_Å": null, "rms_displacement_by_axis_at_298_K_Å": null}, "structure": {"cell": {"a": 12.431, "b": 7.805, "c": 8.211, "beta": 120.61}, "sites": [["Sn", "4g", 0, 0.2129, 0], ["Sn", "4i", 0.3091, 0, 0.1587], ["H", "8j", 0.1193, 0.3966, 0.46], ["C", "8j", 0.1163, 0.0936, 0.4726], ["C", "8j", 0.1834, 0.0935, 0.6798], ["O", "4i", 0.1179, 0, 0.0463], ["O", "4i", 0.3448, 0, 0.4594], ["O", "8j", 0.0755, 0.2088, 0.3491], ["O", "8j", 0.2264, 0.2039, 0.8085]], "relaxed_in": "r²SCAN+rVV10", "starting_structure": "a measured one from the Crystallography Open Database"}, "ground_state": {"method": "r²SCAN+rVV10", "program": "dft", "energy_above_hull_meV_per_atom": 324, "magnetic_order": "none"}, "notes_on_the_results": {"notes": ["No mode is imaginary at the wavevectors that were calculated. Between them the interpolation dips to 9i cm⁻¹ in a few modes, which is probably its own error.", "The zone's boundary is listed only where a wave doubles the cell. The softest mode there has 75% of its kinetic energy on Sn and 23% on O, and moves the atoms mostly along a.", "The displacements are unsettled and may be far off, and the sums at 50 to 200 K are less sure than the rest, since they rest on the longest waves, which the interpolation makes too soft.", "The dispersion's lines are in the reciprocal axes of the conventional cell, and run from Γ up to the wave that doubles the primitive cell. A point with * is interpolated, which is least sure for the lowest branches, and can make a real mode imaginary. At ζ = 0 the longitudinal modes have their shift for that direction. Here the interpolation may well make the lowest modes too soft."]}, "run_times": {"this_property": ["r²SCAN+rVV10 single point, 200 runs: from 15 s (28 atoms, 96 k-points) to 74 s (56 atoms, 48 k-points) on 16 vCPUs (Intel Xeon), summing to 2.5 h.", "r²SCAN DFPT permittivity and Born charges with their ground state (28 atoms, 48 k-points, further k-points of its own for the field's response): 30 s on 16 vCPUs (Intel Xeon).", "phonopy, phonon spectrum and thermal properties from given force constants (28 atoms): 8 s on 4 vCPUs (AMD EPYC).", "phonopy, phonon density of states from given force constants (28 atoms): 3 s on 4 vCPUs (AMD EPYC).", "phonopy, phonon dispersion from given force constants (28 atoms): 2 s on 4 vCPUs (AMD EPYC).", "Together these used 39 vCPU-hours."]}}